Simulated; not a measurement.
{"formula": "Ga2Te2Se", "space_group": "Imm2", "property": "band gap", "method": {"name": "HSE06, without phonons or spin–orbit coupling, but for the values that name the coupling", "program": "dft", "known_error": "In our tests on 150 semiconductors to which it gave 1 to 4 eV, HSE06 missed the measured gap by 0.3 eV on average, and was up to about 1 eV too narrow in ionic ones."}, "notes": ["HSE06's band edges were sought on its k-mesh, at points where the ground state's bands lie at or near their edges, and where its own levels pointed to a narrower gap. So a place that symmetry doesn't fix is usually taken from those bands, and is only rough.", "The change that spin–orbit coupling makes to the gap is from HSE06 made self-consistent with it.", "In our tests on 16 gaps under 4 eV, HSE06 with the coupling was 0.2 eV narrower than measured on average, and it can be 1 eV narrower in an ionic crystal.", "Coordinates of k are in the reciprocal axes of the conventional cell."], "values": {"band_gap_eV": 1.9, "gap_type": "indirect", "valence_top_at": "Γ", "conduction_bottom_at": "near k = (0, 1, 0.28)", "least_direct_gap_eV": 1.98, "least_direct_gap_at": "Γ", "band_gap_with_spin_orbit_eV": 1.72, "least_direct_gap_with_spin_orbit_eV": 1.81}, "measured": ["Measured on Ga2SeTe2 (defect zincblende with ordered vacancy planes, F-43m): band gap 1.22 eV (optical transmission and reflectance).", "Measured on Ga2SeTe2 (defect zincblende, vacancies without long-range order, F-43m): band gap 1.27 eV (optical transmission and reflectance)."], "structure": {"cell": {"a": 4.118, "b": 12.163, "c": 5.855}, "sites": [["Ga", "4d", 0, 0.1542, 0], ["Te", "4d", 0, 0.3456, 0.2119], ["Se", "2a", 0, 0, 0.2428]], "relaxed_in": "r²SCAN+rVV10", "starting_structure": "a calculated one, made by putting other elements into a structure from the Materials Project or the Crystallography Open Database and relaxing it with the learned potential PET-OMat"}, "ground_state": {"method": "r²SCAN+rVV10", "program": "dft", "energy_above_hull_meV_per_atom": 17, "band_gap_eV": 1.41, "band_gap_with_spin_orbit_eV": 1.27, "magnetic_order": "none"}, "run_times": {"this_property": ["HSE06 single point with band energies, 2 runs (5 atoms): 9 s (32 k-points, bands at 1 k-point) and 25 s (135 k-points, bands at 6 k-points) on 16 vCPUs (AMD EPYC).", "HSE06+SOC single point with band energies (5 atoms, 32 k-points, bands at 1 k-point): 1.9 min on 16 vCPUs (Intel Xeon).", "Together these used 40 vCPU-minutes."]}}